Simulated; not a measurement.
{"formula": "LaPdAl", "space_group": "P-62m", "property": "relaxed structure and formation energy", "method": {"name": "r²SCAN", "program": "dft", "known_error": "On alloys and other crystals with few anions or none in our tests, it missed measured formation enthalpies by 0.05 eV per atom and volumes by 1.5% on average. Its competing phases and elements may have used any of our builds. Put on one zero, their energies agreed within 0.13 meV per atom in nine of ten, but about one magnetic run in fifty ended in another state."}, "notes": ["A learned potential took the relaxation's first steps, and DFT finished it. No distortion of lower symmetry was looked for, except any that an order of spins or orbitals brings, so the crystal may be unstable against one.", "The hull is built from a list of measured and predicted phases of these elements, in the same method. Most of those were relaxed by a learned potential and then loosely by DFT, which in a few left the potential's cell as it was.", "In our tests the cohesive energies of 22 transition metals missed by 0.4 eV per atom on average, and a compound carries its elements' errors in proportion.", "The states at the Fermi level are averaged over about 0.1 eV.", "A label such as Pd1 counts that element's sites, in the structure's order.", "The formation energy is relative to double hcp La, fcc Pd (ferromagnetic in r²SCAN, unlike the real metal; the moments lower that metal by about 10 meV per Pd atom) and fcc Al."], "structure": {"cell": {"a": 7.31, "c": 4.286}, "sites": [["La", "3f", 0.4222, 0, 0], ["Pd", "1a", 0, 0, 0], ["Pd", "2d", "1/3", "2/3", 0.5], ["Al", "3g", 0.7777, 0, 0.5]], "relaxed_in": "r²SCAN", "before_relaxation": {"source": "a calculated one from the Alexandria database", "space_group": "P-62m", "cell": {"a": 7.301, "c": 4.316}, "sites": [["La", "3f", 0.4209, 0, 0], ["Pd", "1a", 0, 0, 0], ["Pd", "2d", "1/3", "2/3", 0.5], ["Al", "3g", 0.7742, 0, 0.5]]}}, "values": {"formation_energy_eV_per_atom": -0.835, "energy_above_hull_meV_per_atom": 0, "cohesive_energy_eV_per_atom": 4.71, "band_gap_eV": 0.0, "states_at_fermi_level_per_eV_per_atom": 0.68, "unenhanced_sommerfeld_coefficient_mJ_per_K2_per_mol_of_atoms": 1.61, "density_g_per_cm3": 6.84, "volume_Å3_per_atom": 22.03, "magnetic_order": "none", "dimensions_of_bonding": 3, "is_polar": false, "nearest_neighbours_Å": {"Pd–Al": 2.69, "La–Pd": 3.06}, "neighbours": {"La": "5 Pd (4 at 3.06 and 1 at 3.09 Å), 6 Al (2 at 3.37 and 4 at 3.43 Å) and 4 La at 3.79 Å", "Pd1": "6 Al at 2.69 Å and 3 La at 3.09 Å", "Pd2": "3 Al at 2.93 Å and 6 La at 3.06 Å", "Al": "4 Pd (2 at 2.69 and 2 at 2.93 Å), 2 Al at 2.81 Å and 6 La (2 at 3.37 and 4 at 3.43 Å)"}, "lowest_mixture_of_other_formulas": [{"formula": "La3Pd4Al4", "space_group": "Immm", "share_of_atoms": 0.733, "formation_energy_eV_per_atom": -0.875, "structure_is_from": "Alexandria"}, {"formula": "LaAl", "space_group": "Cmcm", "share_of_atoms": 0.133, "formation_energy_eV_per_atom": -0.466, "structure_is_from": "the Materials Project"}, {"formula": "LaPd", "space_group": "Cmcm", "share_of_atoms": 0.133, "formation_energy_eV_per_atom": -0.844, "structure_is_from": "the Materials Project"}], "energy_above_that_mixture_meV_per_atom": -18}, "notes_on_the_results": {"notes": ["Another structure of this formula, one built by analogy with a form of SmPdAl, in space group Pnma, lies 3 meV per atom below the crystal, which counts as a tie, and has nearly the same volume.", "The relaxed crystal is itself among the listed phases, one built by analogy with a form of PrPdAl.", "No lower state came from starting with parallel or opposed spins."]}, "run_times": {"relaxation_and_ground_state": ["The learned potential PET-MAD, first guess at the structure, which DFT may not use (9 atoms): 14 s on 4 vCPUs (AMD EPYC).", "r²SCAN single point, 12 runs: from 11 s (9 atoms, 200 k-points, light settings) to 44 s (18 atoms, 100 k-points, spin-polarised, light settings) on 4 vCPUs (AMD EPYC), summing to 4.2 min.", "r²SCAN single point, 5 runs (spin-polarised, light settings): from 10 s (18 atoms, 100 k-points) to 31 s (18 atoms, 144 k-points) on 16 vCPUs (AMD EPYC), summing to 1.9 min.", "r²SCAN relaxation (9 atoms, 225 k-points, 6 steps): 27 s on 4 vCPUs (AMD EPYC).", "r²SCAN single point with band energies (9 atoms, 324 k-points, bands at 116 k-points): 11 s on 16 vCPUs (AMD EPYC).", "Together these used 52 vCPU-minutes."]}}